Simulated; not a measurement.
{"property": "binding of a point defect to a dislocation", "host": "ZnSe", "host_structure": "zinc-blende", "dislocation": "30° Shockley partial", "burgers_vector": "1/6⟨112⟩, 2.31 Å long", "line": "⟨110⟩", "glide_plane": "{111}", "core": "Se core", "form": "a bonding that the learned potential proposed", "defect": "Te in place of Se", "series": ["Substitutes for Se, and its vacancy, at the 30° Shockley partial (Se core) in ZnSe, by defect", "Te in place of Se at the dislocations of ZnSe, by dislocation"], "definition": "The defect's energy in the perfect crystal less that at its best place found at the core, each over the same cell without it, so that a positive value means attraction. The defect is defined by the atoms added and removed, and may take any shape. The main value has the Fermi level at the middle of each method's own gap, and on each side the charge that HSE06 makes stable there, among those found. The cores' own bands keep their filling.", "cell": "A periodic cell of 576 atoms, 16.0 Å long along the line, has two straight dislocations of opposite sign, joined by a ribbon of intrinsic stacking fault. Each lies 19 Å from the nearest other, and the cell was strained to cancel its mean stress, except along the line. The two cores are chemically unlike, and can carry opposite charges, which shifts each one's electrostatic potential. One dislocation takes the defect.", "method": "Plane-wave PAW DFT in our DFT code, at 0 K, with no vibrations or spin–orbit coupling. Every run has a cutoff of 330 eV (the middle of its fade, and below the program's default for many elements), with our DFT code's larger frozen core for Se, and Gaussian smearing of 0.01 eV. r²SCAN relaxed the structures, at its own lattice. The values in HSE06 and a dielectric-dependent r²SCAN hybrid (15.6% exact exchange, which is 1/ε∞ in r²SCAN) are single points on those. Each supercell's energy follows our DFT code's search for lower electronic states, magnetic ones included. The reference is a perfect supercell of 576 atoms with the same length along the line. Forces are under 0.02 eV/Å, at the k-point (¼, ¼, ¼). Charged cells have Kumagai and Oba's correction, with r²SCAN's static permittivity (a mean of 9.5), and the two cells are aligned by the potential at the atoms farthest from the cores. A charge counts only where our own test finds its carriers bound to the defect, and not spread through the cell or along a core. A carrier that only a hybrid's own relaxation would trap is missed.", "search": "At the core the learned potential PET-MAD made 68 relaxations, from unlike sites and from random leaps. At each charge of the main search another learned potential relaxed 47 starts. DFT relaxed 24 structures: the lowest of those and some sites picked for their strain or bonding, and at other charges its own lowest and some with a bond opened. The perfect crystal was searched likewise, with 3 in DFT.", "known_errors": "This kind of calculation missed its small check against measurements. In Si, r²SCAN binds neutral O 44% and neutral B 90% more strongly than measured, and neutral Au 53% more weakly, though measurements average over sites. A weaker check of sites, mostly against images of nitride alloys, passed with 9 of 10: in eight cases in GaN, AlN and diamond (four from one experiment) r²SCAN puts the solute on the observed side of the core, as its size alone would, and in GaN it picks the dislocation that gathers more Al, but not the one that gathers more Mg. Binding energies in other hosts, and the charge levels, are unchecked. In 15 repeats, a cell with 1.8 times the atoms changed r²SCAN's binding by 0.025 eV (3%) on average, and by up to 0.08 eV (20%) for a charged dopant in GaAs. In 5, a longer line changed it by 0.016 eV (1%) on average. In 29 random cases, two searches from different seeds, one twice as wide and neither with exchanges of atoms, gave main values within 0.05 eV in 25. For a vacancy and an interstitial in SiC they differed by 0.6 and 0.7 eV (19 and 66%). In 6 cases the energy at some charge differed by over 0.1 eV, so the other charges and the levels are less sure. On 67 bindings in 14 semiconductors, r²SCAN in VASP differed by 0.024 eV (2%) on average, and at most by 0.18 eV (43%), for Cu in InP. That leaves out five in which VASP ended in another spin state, and those in which it gave no value. In 58 tests of r²SCAN, PBEsol and RPBE on small cells, these settings gave forces within 0.5% of those at 600 eV with the default cores.", "doubts": ["A charged defect's binding here includes the electrostatic potential of a charged line, which depends on the distance to the other core, and in a real crystal on its screening.", "Some of these results are doubtful; see the notes after them."], "charge": {"at_the_core": 2, "in_the_perfect_crystal": 0}, "binding_energy_eV": {"r²SCAN": -0.06, "HSE06": 0.24, "dielectric-dependent r²SCAN hybrid": 0.03}, "agreement": "They disagree on the sign. They span 0.30 eV, or 273% of their mean size.", "by_charge": {"+3": {"r²SCAN at the core": "1 Se + 3 Zn at 2.63–2.74 Å, 1.0 μB, but not stable while the clean core is neutral, so the core itself may hold these carriers", "r²SCAN in the perfect crystal": "not calculated"}, "+2": {"r²SCAN at the core": "3 Zn + 1 Se at 2.62–2.74 Å, 0.0 μB", "r²SCAN in the perfect crystal": "leaves holes in a band"}, "+1": {"r²SCAN at the core": "3 Zn at 2.57–2.59 Å, 1.0 μB", "r²SCAN in the perfect crystal": "not calculated"}, "0": {"r²SCAN at the core": "4 Zn at 2.58–2.67 Å, 0.0 μB", "r²SCAN in the perfect crystal": "4 Zn at 2.59 Å, 0.0 μB", "binding_eV": {"r²SCAN": 0.15, "HSE06": 0.15}}, "−2": {"r²SCAN at the core": "leaves electrons in a band", "r²SCAN in the perfect crystal": "leaves electrons in a band"}}, "charge_levels": {"about": "Transitions between the charges that count, in eV above the perfect crystal's valence edge, so with no shallow, hydrogen-like ones. HSE06 has only the charges that r²SCAN makes stable, or nearly so, in or near its gap, at the core or in the crystal. The core's are given only within the window in which the clean core stays neutral, as judged by the clean array's bands and by opening or forming a bond to trap two carriers, with like trials of one. Here it's narrowed by a deeper trap, which separate runs found by relaxing a guest's charged form without the guest.", "r²SCAN": {"crystal's_gap": 1.88, "in_the_perfect_crystal": "none found", "window": [0.73, 1.77], "at_the_core": {"+2/0": 0.83}, "binding_eV_with_the_Fermi_level_at_the_window's_ends": [0.36, 0.15]}, "HSE06": {"crystal's_gap": 2.42, "in_the_perfect_crystal": "none found", "window": [1.09, 2.31], "at_the_core": {"+2/0": 1.26}, "binding_eV_with_the_Fermi_level_at_the_window's_ends": [0.49, 0.15]}}, "by_place": {"about": "r²SCAN's binding at each unlike place that it relaxed, with the charge 0 there and in the perfect crystal.", "columns": ["x from the core's middle (Å)", "y", "the clean site's volume (% over the crystal's)", "nearest atoms", "binding (eV)"], "rows": [[-0.2, 2.8, 4.6, "4 Zn at 2.58–2.67 Å", 0.15], [-0.2, 2.8, 3.8, "4 Zn at 2.58–2.67 Å", 0.14], [-3.8, 2.9, 3.5, "4 Zn at 2.59–2.64 Å", 0.09], [-3.8, 3.0, 3.2, "4 Zn at 2.59–2.65 Å", 0.09], [-8.8, -10.2, 0.0, "4 Zn at 2.59 Å", 0.0, "between the dislocations"], [-0.8, -3.6, -2.4, "4 Zn at 2.56–2.62 Å", -0.07], [-2.0, -0.3, -0.4, "4 Zn at 2.55–2.71 Å", -0.09], [1.4, -0.4, 8.7, "3 Zn at 2.52–2.55 Å", -0.1], [1.4, -0.3, -0.2, "4 Zn at 2.55–2.72 Å", -0.13]]}, "structures_in_r²SCAN": {"about": "Of the main states. Atoms are given in Å from the guest, with z along the line, and at the core y normal to {111}. The crystal's nearest neighbours are 2.45 Å apart. A Löwdin charge depends on its basis, and suits only a comparison of the two places.", "clean_core": {"period_ang": 8.01, "in_8.01_ang_of_line": {"rings_of_3_4_5_or_7_atoms": {"4": 1}, "atoms_without_their_four_usual_neighbours": {"Se bonded to 3 Zn": 2}}, "shortest_and_longest_bonds_ang": {"Zn–Se": [2.36, 2.58]}, "least_and_greatest_bond_angle_deg": [85, 134]}, "at_the_core": {"ang_from_the_core's_middle": 2.0, "side": "level with its middle", "clean_site's_Voronoi_volume_percent_over_the_crystal's": -0.4, "clean_site's_neighbours": {"Zn": 4}, "electron's_potential_energy_at_the_clean_site_over_the_far_atoms'_eV": 0.74, "nearest_atoms": "3 Zn + 1 Se at 2.62–2.74 Å", "ang_off_its_site": 1.09, "host_atoms_that_moved_over_0.3_bonds": 3, "Lowdin_charge_e": -0.37, "moment_added_to_the_cell_muB": 0.0, "charge_correction_eV": 0.31, "atoms": ["Te 0.00 0.00 0.00", "Zn 2.40 1.06 0.15", "Zn 0.00 -2.59 0.59", "Se -0.07 -0.01 -2.68", "Zn -2.33 1.04 1.00", "Se -3.50 0.16 -0.99", "Se 1.21 -3.32 -1.39", "Zn -2.31 1.02 -2.93", "Se 3.43 0.12 -1.83", "Se -0.11 0.03 3.88", "Se 1.86 3.43 -0.25", "Se 3.33 0.17 2.21", "Se -2.35 -3.17 0.85", "Zn -0.02 -2.46 -3.27", "Se -1.81 3.42 1.41", "Se 1.15 -3.20 2.61", "Zn -3.48 -2.30 -1.11"]}, "in_the_perfect_crystal": {"nearest_atoms": "4 Zn at 2.59 Å", "ang_off_its_site": 0.0, "host_atoms_that_moved_over_0.3_bonds": 0, "Lowdin_charge_e": -0.96, "moment_added_to_the_cell_muB": 0.0, "relaxation_volume_from_the_cell's_pressure_ang3": 10.8, "atoms": ["Te 0.00 0.00 0.00", "Zn -1.22 0.87 -2.11", "Zn -1.22 0.87 2.11", "Zn 0.00 -2.59 0.00", "Zn 2.44 0.86 0.00", "Se 0.00 0.00 4.04", "Se 0.00 0.00 -4.04", "Se 1.17 -3.31 -2.02", "Se 2.34 3.31 0.00", "Se 3.51 0.00 2.03", "Se 3.51 0.00 -2.03", "Se -2.34 -3.31 0.00", "Se 1.17 -3.31 2.03", "Se -1.17 3.31 -2.02", "Se -1.17 3.31 2.02", "Se -3.51 0.00 -2.02", "Se -3.51 0.00 2.02"]}}, "notes_on_the_results": {"doubts": ["r²SCAN's value is between the two unlike charges that HSE06 makes stable. Between its own stable charges it's 0.15 eV."]}, "run_times": ["r²SCAN relaxation of the host alone in the dipole's cell, with a search for lower electronic states, in our DFT code (576 atoms): 45 s on one H100.", "a search of a defect's sites and shapes, with the learned potential PET-MAD, 2 runs (576 atoms): 165 to 190 s each on 16 vCPUs (AMD EPYC).", "r²SCAN relaxation of the defect in the dipole's cell, with a search for lower electronic states, in our DFT code, 24 runs (576 atoms): 44 to 290 s each on one H100.", "relaxations with a learned potential, and not DFT, 8 runs (576 atoms): 4 to 11 s each on one shared H100.", "r²SCAN relaxation of the host after the guest has left, in the dipole's cell, with a search for lower electronic states, in our DFT code, 7 runs (576 atoms): 51 to 63 s each on one H100.", "HSE06 single point of the defect in the dipole's cell, with a search for lower electronic states, in our DFT code, 3 runs (576 atoms): 114 to 117 s each on one H100.", "HSE06 single point of the host alone in the dipole's cell, with a search for lower electronic states, in our DFT code (576 atoms): 102 s on one H100.", "r²SCAN relaxation of carriers that the clean core traps, in the dipole's cell, with a search for lower electronic states, in our DFT code, 7 runs (576 atoms): 47 to 299 s each on one H100.", "HSE06 single point of carriers that the clean core traps, in the dipole's cell, with a search for lower electronic states, in our DFT code, 3 runs (576 atoms): 99 to 110 s each on one H100.", "dielectric-dependent r²SCAN hybrid single point of the defect in the dipole's cell, with a search for lower electronic states, in our DFT code (576 atoms): 148 s on one H100.", "dielectric-dependent r²SCAN hybrid single point of the host alone in the dipole's cell, with a search for lower electronic states, in our DFT code (576 atoms): 134 s on one H100.", "r²SCAN relaxation of the host alone in the perfect supercell, with a search for lower electronic states, in our DFT code (576 atoms): 46 s on one H100.", "r²SCAN relaxation of the defect in the perfect supercell, with a search for lower electronic states, in our DFT code, 3 runs (576 atoms): 48 to 60 s each on one H100.", "HSE06 single point of the defect in the perfect supercell, with a search for lower electronic states, in our DFT code (576 atoms): 115 s on one H100.", "HSE06 single point of the host alone in the perfect supercell, with a search for lower electronic states, in our DFT code (576 atoms): 96 s on one H100.", "dielectric-dependent r²SCAN hybrid single point of the defect in the perfect supercell, with a search for lower electronic states, in our DFT code (576 atoms): 149 s on one H100.", "dielectric-dependent r²SCAN hybrid single point of the host alone in the perfect supercell, with a search for lower electronic states, in our DFT code (576 atoms): 143 s on one H100."]}